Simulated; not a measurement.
{"material": "amorphous SiO₂/largely crystalline HfO₂ with an oxide layer of 75% Ta and 25% Y", "family": "dipole layers between amorphous silica and largely crystalline hafnia", "design": {"dopant": "Ta", "codopant": "Y", "share": 25}, "added_cations_1e14_per_cm2": {"Ta": 5.44, "Y": 1.81}, "method": "Learned potentials made this structure. NEP89 quenched the two films, and PET-MAD relaxed them, and then, with every mass set to 25 u, melted the middle of the stack at 5000 K, held it at 3200 K for 4.5 ps, cooled it to 1400 K in 9 ps and then to 100 K, and relaxed it. r²SCAN at 500 eV (PAW, Γ point, dipole correction) then relaxed it for up to 12 steps, towards 0.12 eV/Å. Atoms tagged 0 stayed where the potentials put them, and those tagged 2 moved as one body. The undoped stacks' and crystalline oxides' values were calculated beforehand in the DFT code, with the same PAW files. A threshold shift is the vacuum step of a blank, which is the same stack with a layer of HfO₂, less this stack's.", "check_against_measurements": "This method missed its check: for six elements, differences between mean shifts were 0.32 V off, where 0.25 was allowed and predicting no change gives 0.44. That supports a large change's direction, and not its size. The other quantities are unchecked. Measured with Y alone, in other stacks: −0.14 V for 0.1 nm of its oxide, and −0.22 V for 0.7 nm (Zheng et al., IEEE Transactions on Electron Devices, 2022).", "limits": "There is no silicon channel, gate metal or fixed charge, and the layer was put at the interface by hand. The potentials have no explicit long-range electrostatics. PET-MAD's energies favour large dipoles more than r²SCAN's do, so it probably exaggerates differences between layers. The slab's free faces can set its gap. The melt's height is fixed by an assumed volume for each oxide, which the added thickness mostly repeats.", "note": "This is one small glass. Its step scatters from glass to glass by 0.6 to 1.2 V, depending on the layer, so only the mean of many is a prediction. A state's shares are as the DFT code divides it among the atoms, and another division would give other shares.", "zero_of_the_shifts": "The blank only adds HfO₂ to HfO₂, which should shift nothing, yet its vacuum step lies 0.26 ± 0.05 V from that of the stack with no layer, for an unknown cause. So the zero of these shifts is unsure by about that much, and those from the blank were mostly more negative than the measured ones. This layer's mean shift is negative from the blank and positive from the stack with no layer, so the calculation doesn't show which way it moves a threshold.", "threshold_shift_of_all_cells_V": {"mean": -0.207, "standard_error": 0.069, "cells": 126, "mean_from_the_stack_with_no_layer": 0.056}, "r2SCAN": {"vacuum_step_hafnia_less_silica_eV": -1.458, "slab_gap_eV": 3.718, "highest_filled_state_shares": {"O": 0.95, "Si": 0.0, "Hf": 0.05, "Ta": 0.0, "Y": 0.0}, "lowest_empty_state_shares": {"O": 0.37, "Si": 0.02, "Hf": 0.02, "Ta": 0.59, "Y": 0.01}, "threshold_shift_V": 0.574, "largest_force_left_eV_per_angstrom": 0.097, "dopants": {"Ta": {"effective_coordination_number": 5.2, "oxygen_bond_angstrom": 1.955, "share_of_its_oxygens_on_Si": 0.24, "share_of_its_oxygens_on_Hf": 0.48}, "Y": {"effective_coordination_number": 6.08, "oxygen_bond_angstrom": 2.282, "share_of_its_oxygens_on_Si": 0.07, "share_of_its_oxygens_on_Hf": 0.64}}, "Si_O_Si_bridges": 45, "oxygens_on_one_Si": 6, "O_O_bonds": 0}, "structure_from_the_learned_potentials": {"cell_angstrom": [10.5, 10.5, 30.0], "elements": "O Si O O O O Si O O O Si O O Si O O Si Si Si O O Si O O O Si Si O Si O O O Si O O Si Si O O Si O Si O Si O O O O Si Si O O Si O O Si O O Si O O O O O O O Si O O O Si O O O Hf O O O O O Hf O O Hf O O Hf O O O Hf O O O Hf O O O Hf O Hf O O O O O O O O O O O Hf O O Hf Hf Hf O O Hf O O Hf Hf Hf Hf Hf Hf Hf O O O Hf Hf Hf O O O O O O Hf O O O O O O Ta O O O O Ta O O O O Y O Ta O Ta O Y Ta O Ta O", "tags": "01001000101100110111010010110011010010011000100000010010000101110110111111221222111211221221211221211122211212222211212222212122211111112111121211111111111111111111111111", "positions_angstrom": [[7.891, 5.193, 6.56], [9.326, 1.93, 10.764], [6.822, 0.282, 8.29], [1.609, 0.13, 8.24], [1.868, 1.829, 10.482], [0.536, 1.276, 6.119], [8.693, 3.921, 7.224], [8.406, 7.182, 8.261], [4.476, 8.459, 11.887], [0.491, 7.145, 8.153], [8.831, 4.699, 10.323], [7.852, 1.771, 10.102], [2.058, 3.404, 5.61], [9.74, 7.282, 9.2], [9.76, 6.031, 10.26], [7.049, 9.003, 10.112], [4.563, 2.6, 8.498], [1.582, 8.776, 12.402], [2.269, 5.903, 11.757], [5.534, 6.234, 12.559], [5.439, 8.671, 7.993], [9.398, 10.349, 13.09], [3.94, 5.146, 5.471], [1.858, 6.798, 5.88], [3.161, 5.923, 10.426], [4.308, 0.776, 6.17], [6.418, 6.168, 11.203], [0.302, 9.489, 13.13], [6.03, 9.64, 9.144], [7.02, 7.79, 6.087], [3.407, 2.47, 12.526], [2.266, 9.753, 11.276], [7.302, 1.797, 8.556], [9.591, 8.562, 10.182], [4.41, 7.724, 5.725], [0.564, 7.515, 6.557], [8.208, 8.534, 11.063], [9.622, 7.086, 5.929], [4.414, 2.258, 5.421], [2.805, 2.984, 11.097], [9.608, 1.171, 12.173], [1.221, 1.483, 9.042], [6.127, 2.892, 8.596], [3.434, 6.524, 6.207], [2.955, 6.145, 13.239], [3.928, 3.719, 7.544], [5.436, 10.142, 5.812], [4.317, 1.161, 7.762], [8.194, 6.815, 6.681], [3.628, 3.622, 5.955], [8.135, 2.38, 7.272], [4.691, 5.96, 15.031], [0.884, 2.815, 6.539], [3.536, 6.479, 7.817], [10.175, 1.358, 9.494], [1.424, 10.497, 6.618], [8.848, 4.271, 8.785], [2.868, 0.084, 5.882], [5.616, 8.594, 6.376], [9.566, 3.498, 11.124], [0.703, 9.109, 6.3], [7.687, 7.122, 11.562], [1.909, 4.292, 11.625], [4.818, 10.293, 10.062], [10.112, 3.799, 6.451], [3.985, 3.012, 9.982], [3.981, 6.782, 9.34], [1.507, 2.741, 8.055], [5.529, 6.533, 9.854], [8.299, 9.471, 12.323], [3.721, 9.282, 10.712], [3.389, 8.267, 9.52], [2.679, 8.715, 13.598], [6.696, 8.398, 20.255], [10.155, 0.522, 23.049], [8.408, 9.906, 22.762], [10.172, 1.117, 20.919], [6.656, 9.584, 24.574], [8.406, 7.182, 22.57], [8.403, 1.932, 22.563], [10.049, 4.962, 19.011], [0.963, 3.553, 19.491], [5.929, 8.797, 14.151], [4.904, 8.436, 24.152], [10.133, 8.726, 20.545], [8.657, 3.421, 19.155], [1.404, 8.438, 24.155], [1.404, 4.659, 22.765], [6.691, 0.682, 20.876], [4.904, 9.906, 22.76], [8.404, 3.183, 24.149], [3.355, 3.191, 20.463], [8.405, 4.657, 22.763], [8.643, 0.336, 18.933], [8.401, 7.394, 20.466], [3.156, 1.891, 24.519], [3.159, 7.142, 24.527], [9.923, 5.778, 17.149], [6.655, 5.771, 23.054], [3.185, 0.668, 20.861], [5.18, 6.69, 17.049], [1.911, 1.144, 14.723], [4.902, 4.658, 22.764], [6.651, 7.143, 24.522], [6.654, 1.891, 24.517], [1.393, 5.963, 18.952], [8.271, 5.945, 19.154], [4.901, 7.183, 22.567], [4.615, 8.268, 18.584], [4.902, 1.932, 22.563], [10.151, 1.89, 24.522], [1.404, 9.907, 22.762], [3.154, 0.522, 23.048], [1.401, 7.185, 22.573], [4.889, 0.544, 18.957], [8.297, 1.871, 20.422], [8.406, 8.435, 24.153], [2.906, 4.592, 19.027], [3.153, 9.584, 24.575], [1.401, 1.934, 22.565], [4.903, 3.183, 24.149], [10.156, 9.582, 24.578], [10.152, 7.14, 24.531], [1.486, 7.321, 20.458], [10.154, 5.773, 23.057], [1.568, 1.956, 20.476], [1.403, 3.185, 24.151], [6.656, 0.52, 23.047], [3.153, 5.773, 23.056], [4.437, 1.782, 17.245], [10.174, 6.042, 20.869], [1.511, 8.576, 18.827], [6.67, 3.225, 20.773], [6.716, 4.614, 19.172], [4.879, 7.228, 20.433], [5.066, 2.026, 20.435], [6.654, 4.331, 24.577], [5.589, 2.902, 18.544], [6.499, 5.322, 17.266], [6.588, 5.971, 20.949], [3.08, 5.96, 20.902], [10.154, 4.33, 24.579], [3.165, 9.807, 19.142], [3.152, 4.331, 24.579], [3.03, 2.993, 17.738], [6.589, 0.246, 16.435], [3.193, 5.665, 17.118], [1.335, 0.549, 19.012], [1.306, 7.261, 11.78], [2.926, 2.584, 14.347], [7.294, 4.827, 10.857], [4.807, 5.664, 19.072], [6.576, 8.207, 16.779], [2.137, 4.227, 14.91], [10.298, 9.819, 18.925], [1.17, 7.26, 15.668], [8.711, 7.978, 15.399], [3.706, 7.928, 15.583], [3.222, 8.485, 20.728], [2.066, 9.559, 15.64], [3.3, 0.037, 17.124], [7.232, 9.391, 15.354], [4.473, 2.292, 15.276], [2.714, 6.032, 15.383], [8.68, 0.007, 14.529], [6.606, 9.709, 18.519], [4.515, 7.576, 13.603], [9.079, 8.226, 18.348], [9.96, 7.58, 16.671], [0.144, 9.498, 16.936]]}, "structure_after_r2SCAN": {"cell_angstrom": [10.5, 10.5, 30.0], "elements": "O Si O O O O Si O O O Si O O Si O O Si Si Si O O Si O O O Si Si O Si O O O Si O O Si Si O O Si O Si O Si O O O O Si Si O O Si O O Si O O Si O O O O O O O Si O O O Si O O O Hf O O O O O Hf O O Hf O O Hf O O O Hf O O O Hf O O O Hf O Hf O O O O O O O O O O O Hf O O Hf Hf Hf O O Hf O O Hf Hf Hf Hf Hf Hf Hf O O O Hf Hf Hf O O O O O O Hf O O O O O O Ta O O O O Ta O O O O Y O Ta O Ta O Y Ta O Ta O", "tags": "01001000101100110111010010110011010010011000100000010010000101110110111111221222111211221221211221211122211212222211212222212122211111112111121211111111111111111111111111", "positions_angstrom": [[7.891, 5.193, 6.56], [9.346, 1.873, 10.776], [6.822, 0.282, 8.29], [1.609, 0.13, 8.24], [1.893, 1.718, 10.487], [0.536, 1.276, 6.119], [8.693, 3.921, 7.224], [8.406, 7.182, 8.261], [4.712, 8.495, 11.961], [0.491, 7.145, 8.153], [8.928, 4.652, 10.325], [7.868, 1.766, 10.105], [2.058, 3.404, 5.61], [9.74, 7.282, 9.2], [9.812, 6.012, 10.246], [7.049, 8.982, 10.098], [4.563, 2.6, 8.498], [1.703, 8.58, 12.38], [2.449, 5.704, 11.783], [5.576, 6.042, 12.412], [5.439, 8.671, 7.993], [9.519, 10.193, 13.043], [3.94, 5.146, 5.471], [1.858, 6.798, 5.88], [3.294, 5.75, 10.417], [4.308, 0.776, 6.17], [6.498, 6.051, 11.099], [0.371, 9.285, 12.959], [6.03, 9.64, 9.144], [7.02, 7.79, 6.087], [3.505, 2.15, 12.535], [2.385, 9.62, 11.319], [7.302, 1.797, 8.556], [9.595, 8.552, 10.184], [4.41, 7.724, 5.725], [0.564, 7.515, 6.557], [8.2, 8.502, 11.045], [9.622, 7.086, 5.929], [4.414, 2.258, 5.421], [2.886, 2.786, 11.164], [9.642, 1.067, 12.168], [1.221, 1.483, 9.042], [6.127, 2.892, 8.596], [3.434, 6.524, 6.207], [3.196, 5.904, 13.246], [3.928, 3.719, 7.544], [5.436, 10.142, 5.812], [4.317, 1.161, 7.762], [8.194, 6.815, 6.681], [3.628, 3.622, 5.955], [8.135, 2.38, 7.272], [5.163, 5.566, 14.958], [0.884, 2.815, 6.539], [3.536, 6.479, 7.817], [10.177, 1.338, 9.482], [1.424, 10.497, 6.618], [8.848, 4.271, 8.785], [2.868, 0.084, 5.882], [5.616, 8.594, 6.376], [9.659, 3.437, 11.113], [0.703, 9.109, 6.3], [7.704, 7.068, 11.495], [2.051, 4.116, 11.684], [4.837, 10.291, 10.07], [10.112, 3.799, 6.451], [4.016, 2.907, 10.006], [4.061, 6.663, 9.333], [1.507, 2.741, 8.055], [5.635, 6.396, 9.736], [8.307, 9.414, 12.323], [3.856, 9.216, 10.782], [3.54, 8.144, 9.644], [2.794, 8.475, 13.57], [7.306, 7.466, 20.194], [10.806, -0.456, 22.901], [9.058, 8.928, 22.614], [10.824, 0.077, 20.706], [7.306, 8.606, 24.426], [9.057, 6.204, 22.422], [9.054, 0.954, 22.414], [10.69, 4.094, 18.81], [1.623, 2.651, 19.277], [6.338, 8.315, 14.114], [5.555, 7.458, 24.003], [10.771, 7.797, 20.536], [9.317, 2.533, 19.033], [2.055, 7.46, 24.007], [2.054, 3.682, 22.616], [7.333, -0.25, 20.72], [5.555, 8.929, 22.611], [9.055, 2.205, 24.0], [4.008, 2.26, 20.214], [9.056, 3.679, 22.614], [9.218, -0.485, 18.825], [9.024, 6.46, 20.338], [3.806, 0.913, 24.37], [3.81, 6.164, 24.379], [10.472, 5.102, 17.026], [7.305, 4.793, 22.905], [3.821, -0.252, 20.74], [5.867, 5.861, 16.918], [2.212, 0.714, 14.828], [5.553, 3.681, 22.615], [7.302, 6.165, 24.374], [7.304, 0.913, 24.368], [2.014, 5.084, 18.794], [8.903, 5.042, 18.997], [5.552, 6.206, 22.419], [5.27, 7.374, 18.479], [5.553, 0.955, 22.414], [10.802, 0.912, 24.373], [2.055, 8.93, 22.614], [3.805, -0.456, 22.899], [2.052, 6.208, 22.424], [5.496, -0.354, 18.844], [8.919, 0.986, 20.283], [9.057, 7.458, 24.005], [3.557, 3.724, 18.801], [3.804, 8.606, 24.427], [2.052, 0.957, 22.417], [5.554, 2.205, 24.0], [10.807, 8.604, 24.43], [10.803, 6.162, 24.382], [2.114, 6.403, 20.322], [10.805, 4.795, 22.908], [2.248, 1.095, 20.328], [2.054, 2.208, 24.002], [7.307, -0.458, 22.899], [3.804, 4.796, 22.907], [5.186, 0.875, 17.024], [10.805, 5.088, 20.705], [2.069, 7.748, 18.756], [7.308, 2.309, 20.653], [7.371, 3.691, 19.021], [5.512, 6.281, 20.299], [5.71, 1.109, 20.288], [7.304, 3.354, 24.428], [6.323, 1.944, 18.397], [7.136, 4.463, 17.104], [7.243, 5.02, 20.804], [3.714, 5.022, 20.751], [10.804, 3.353, 24.43], [3.8, 8.914, 19.023], [3.803, 3.354, 24.43], [3.816, 2.276, 17.419], [6.976, -0.439, 16.463], [3.827, 5.122, 17.066], [2.01, -0.289, 18.89], [1.474, 7.048, 11.796], [3.363, 2.035, 14.423], [7.398, 4.727, 10.864], [5.474, 4.726, 18.942], [7.152, 7.487, 16.653], [2.714, 3.749, 14.938], [10.905, 9.036, 19.023], [1.64, 6.724, 15.694], [9.262, 7.494, 15.292], [4.01, 7.526, 15.383], [3.854, 7.553, 20.585], [2.378, 9.11, 15.67], [3.895, -0.721, 17.03], [7.691, 8.797, 15.284], [4.998, 1.45, 15.057], [3.233, 5.562, 15.364], [8.974, -0.343, 14.564], [7.244, 8.842, 18.519], [4.716, 7.387, 13.528], [9.609, 7.44, 18.383], [10.427, 6.93, 16.622], [0.584, 8.828, 17.005]]}, "run_times": ["melt and quench of 2 cells with the learned potential PET-MAD, 64 runs (170 atoms): 2,291 to 6,774 s each on 4 vCPUs (AMD EPYC, Intel Xeon).", "r²SCAN relaxation, 128 runs (170 atoms): 118 to 1,296 s each on 16 vCPUs (AMD EPYC, Intel Xeon).", "HSE06 single point, 4 runs (170 atoms): 442 to 1,157 s each on 16 vCPUs (AMD EPYC)."]}